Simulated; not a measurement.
{"formula": "Co3Ir", "space_group": "Pmmn", "property": "Bader charges", "method": {"name": "r²SCAN, with Bader's analysis of the density", "program": "our DFT code", "known_error": "In our tests on over 100 crystals, our DFT code's and VASP's mean charges of an element differed by 0.01 e in the median, and by about 0.3 e at most, in perchlorates, where our DFT code's match a calculation with all the electrons."}, "notes": ["A Bader charge is not an oxidation state: in a salt it's usually smaller, and in an alloy it also counts how the atoms share the space.", "Our own script averages the atoms' charges, and gives any maximum of the density on a bond between two like atoms of a non-metal or metalloid to those atoms.", "Electrons between the atoms, as in an electride, count as an atom's unless the density has a maximum there.", "The values leave out spin–orbit coupling.", "The remaining notes are on the crystal's structure and ground state.", "r²SCAN puts the magnetic metals Cr, Fe and Co too low in energy beside many of their compounds, so one that has been made can seem unstable, most of all where that element is among its competing phases.", "The magnetic orders were compared without spin–orbit coupling, which is strong on Ir, and can change which is lowest.", "r²SCAN can give a metal moments that are too large, or that the real one lacks, and can choose the wrong order."], "structure": {"origin_choice": 2, "cell": {"a": 4.127, "b": 5.147, "c": 4.437}, "sites": [["Co", "2a", 0.25, 0.25, 0.1783], ["Co", "4e", 0.25, 0.4989, 0.6631], ["Ir", "2b", 0.25, 0.75, 0.165]], "relaxed_in": "r²SCAN", "starting_structure": "a calculated one from the Alexandria database"}, "values": {"mean_charges_e": {"Co": 0.26, "Ir": -0.78}, "mean_basin_volumes_Å3": {"Co": 10.1, "Ir": 16.8}}, "ground_state": {"method": "r²SCAN", "program": "our DFT code", "energy_above_hull_meV_per_atom": 19, "magnetic_order": "ferromagnetic"}, "run_times": {"this_property": ["Our DFT code, r²SCAN single point with Bader charges (8 atoms, 896 k-points, spin-polarised): 39 s on 16 vCPUs (AMD EPYC)."]}}